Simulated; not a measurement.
{"formula": "Sr3In2Ga4", "space_group": "C2/m", "property": "Bader charges", "method": {"name": "r²SCAN, with Bader's analysis of the density", "program": "our DFT code", "known_error": "In our tests on over 100 crystals, our DFT code's and VASP's mean charges of an element differed by 0.01 e in the median, and by about 0.3 e at most, in perchlorates, where our DFT code's match a calculation with all the electrons."}, "notes": ["A Bader charge is not an oxidation state: in a salt it's usually smaller, and in an alloy it also counts how the atoms share the space.", "Our own script averages the atoms' charges, and gives any maximum of the density on a bond between two like atoms of a non-metal or metalloid to those atoms.", "Electrons between the atoms, as in an electride, count as an atom's unless the density has a maximum there."], "structure": {"cell": {"a": 12.423, "b": 4.468, "c": 9.175, "beta": 97.14}, "sites": [["Sr", "2a", 0, 0, 0], ["Sr", "4i", 0.3348, 0, 0.3302], ["In", "4i", 0.387, 0, 0.723], ["Ga", "4i", 0.0536, 0, 0.397], ["Ga", "4i", 0.2755, 0, 0.9523]], "relaxed_in": "r²SCAN", "starting_structure": "a calculated one from the Alexandria database"}, "values": {"mean_charges_e": {"Sr": 1.39, "In": -0.68, "Ga": -0.71}, "mean_basin_volumes_Å3": {"Sr": 21.6, "In": 34.6, "Ga": 29.6}}, "ground_state": {"method": "r²SCAN", "program": "our DFT code", "energy_above_hull_meV_per_atom": 51, "magnetic_order": "none"}, "run_times": {"this_property": ["Our DFT code, r²SCAN single point with Bader charges (9 atoms, 384 k-points): 16 s on 16 vCPUs (AMD EPYC)."]}}